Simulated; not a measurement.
{"formula": "SrCa2GaO", "space_group": "P4/mmm", "property": "electric field gradients and quadrupole couplings", "method": {"name": "r²SCAN", "program": "dft", "known_error": "In our tests on 74 crystals, 83 quadrupole couplings of various elements lay typically 10% from the measured ones, and within 25% four times in five, though small ones can be far off."}, "notes": ["The gradients are for atoms at rest. Vzz is the tensor's principal value of largest size. A coupling is the size of eQVzz/h, for the isotope's tabulated quadrupole moment Q (Stone, IAEA, INDC(NDS)-0833, 2021)."], "caution": "Some of these results are doubtful; see the notes after them.", "structure": {"cell": {"a": 4.762, "c": 5.176}, "sites": [["Sr", "1a", 0, 0, 0], ["Ca", "2e", 0, 0.5, 0.5], ["Ga", "1c", 0.5, 0.5, 0], ["O", "1b", 0, 0, 0.5]], "relaxed_in": "r²SCAN", "starting_structure": "a calculated one from the Alexandria database"}, "values": {"sites": {"Sr": {"Vzz_1e21_V_per_m2": -2.71, "asymmetry": 0.0, "isotope": "87Sr", "quadrupole_coupling_size_MHz": 20.0, "highest_NQR_line_MHz": 3.34}, "Ca": {"Vzz_1e21_V_per_m2": -4.58, "asymmetry": 0.17, "isotope": "43Ca", "quadrupole_coupling_size_MHz": 4.52, "highest_NQR_line_MHz": 0.966}, "Ga": {"Vzz_1e21_V_per_m2": -3.63, "asymmetry": 0.0, "Vzz_axis": "along c", "isotope": "69Ga", "quadrupole_coupling_size_MHz": 15.0, "highest_NQR_line_MHz": 7.51}, "O": {"Vzz_1e21_V_per_m2": -0.24, "asymmetry": 0.0, "isotope": "17O", "quadrupole_coupling_size_MHz": 0.148, "highest_NQR_line_MHz": 0.044}}}, "ground_state": {"method": "r²SCAN", "program": "dft", "energy_above_hull_meV_per_atom": 61, "magnetic_order": "none"}, "notes_on_the_results": {"notes": ["By Löwdin's projections, Ga's p orbital along the axis of Vzz holds 1.00 electrons, and the two across it 0.85 each on average. These counts move charge from anions to cations, so they compare only between sites with like neighbours, and to about 0.03 electron. In our tests an imbalance of under 0.2 electron followed the gradient poorly.", "At Sr, Ca and O, a coarser mesh of k-points may change the gradient by up to a quarter, or by 0.04 × 10²¹ V/m² where it is small."]}, "run_times": {"this_property": ["r²SCAN single point with electric field gradients, 2 runs (5 atoms): 13 s (1,536 k-points) and 22 s (3,168 k-points) on 4 vCPUs (AMD EPYC).", "r²SCAN single point (5 atoms, 768 k-points): 12 s on 4 vCPUs (Intel Xeon).", "Together these used 3.1 vCPU-minutes."]}}